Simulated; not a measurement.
{"formula": "Bi2N2Se3", "space_group": "P-1", "property": "effective masses", "method": {"name": "r²SCAN+rVV10 without spin–orbit coupling or phonons, as the bare bands' conductivity masses, averaged over each edge's carriers at 300 K", "program": "The DFT code and BoltzTraP2 26.3.1", "known_error": "In our tests on two lead chalcogenides, of whose gaps spin–orbit coupling takes much, masses without it were about four times the measured ones or more."}, "notes": ["A carrier's mass is the harmonic mean over directions.", "The distance to the next band is the least at one k-point, among the states within 0.1 eV of the edge.", "Coordinates of k are in the reciprocal axes of the conventional cell.", "The remaining notes are on the crystal's structure and ground state.", "The ground state's two gaps alone don't show whether spin–orbit coupling has inverted the bands.", "Without spin–orbit coupling, the gap in r²SCAN+rVV10 of a compound of Pb, Bi or Po can be far wider than the real one, as it is in PbTe and Bi₂Te₃.", "With spin–orbit coupling a gap in r²SCAN+rVV10 is usually too narrow, unless the bands are inverted, so it needn't be nearer the real one than the gap without."], "caution": "Some of these results are doubtful; see the notes after them.", "values": {"electron_mass_mₑ": 0.2, "electron_masses_by_direction_mₑ": {"at 8° from a": 0.11, "at 8° from the normal to the ac plane": 0.19, "at 2° from the normal to the ab plane": 10}, "electron_mass_within_layers_mₑ": 0.14, "electron_density_of_states_mass_mₑ": 0.53, "effective_density_of_conduction_states_at_300_K_per_cm3": 9.7e+18, "conduction_bottom_at": "zone-boundary point k = (0, 0.5, 0.5)", "distance_to_the_next_conduction_band_eV": 0.42, "hole_mass_mₑ": 1.1, "hole_masses_by_direction_mₑ": {"at 23° from [1−1−1]": 0.68, "at 25° from the normal to the bc plane": 1.2, "at 16° from [1−11]": 2.2}, "hole_mass_within_layers_mₑ": 0.99, "hole_density_of_states_mass_mₑ": 1.4, "effective_density_of_valence_states_at_300_K_per_cm3": 4e+19, "valence_top_at": "Γ", "distance_to_the_next_valence_band_eV": 0.69}, "structure": {"cell": {"a": 4.153, "b": 7.114, "c": 7.87, "alpha": 79.33, "beta": 61.7, "gamma": 73.01}, "sites": [["Bi", "2i", 0.4605, 0.2881, 0.8834], ["N", "2i", 0.4584, 0.952, 0.471], ["Se", "1a", 0, 0, 0], ["Se", "2i", 0.0693, 0.4289, 0.2404]], "relaxed_in": "r²SCAN+rVV10", "starting_structure": "a calculated one from the Alexandria database"}, "ground_state": {"method": "r²SCAN+rVV10", "program": "dft", "energy_above_hull_meV_per_atom": 103, "magnetic_order": "none"}, "notes_on_the_results": {"notes": ["Spin–orbit coupling, which is left out, takes much of HSE06's gap, so the real masses may be far from these, and even several times lighter.", "The remaining notes are on the crystal's structure and ground state.", "The crystal's relaxation moved far from the starting structure."]}, "run_times": {"this_property": ["r²SCAN+rVV10 single point with band energies, 5 runs (7 atoms, 128 k-points): from 10 s (bands at 136 k-points) to 13 s (bands at 320 k-points) on 16 vCPUs (AMD EPYC), summing to 55 s.", "BoltzTraP2, band interpolation and Boltzmann transport (7 atoms, 2 bands, 656 irreducible k-points): 8 s on 4 vCPUs (Intel Xeon).", "Together these used 15 vCPU-minutes."]}}